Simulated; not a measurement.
{"reaction": "WO2H2 → WO2H + H", "what": "Loss of H from dihydridodioxotungsten as a radical, in the gas", "about": "Each species is calculated as one uncharged molecule in vacuum, in its lowest form found, whatever its form in a real solid, liquid or vapour. Molecules are chosen to fill series, and some have never been made.", "series": ["Loss of H from MO2H2 as a radical, in the gas", "Loss of X from WO2X2 as a radical, in the gas"], "method": {"program": "The DFT code, in Gaussian basis sets, with all electrons and scalar relativity (X2C).", "structures": "Shapes, conformers and spins were searched with the learned potential OrbMol-v2. The lowest few of each spin were then relaxed in PBE0-D3(BJ), which also gave the harmonic vibrations. That used x2c-TZVPPall on C and H, and the energies' basis on other atoms.", "energies": "Single points on those structures, each with a search for lower electronic states, in x2c-TZVPPall (quadruple zeta from K on) with added diffuse functions, and with no counterpoise correction. Open shells are unrestricted, and so is a singlet where that lowers it. Each species has the spin that is lowest in ωB97M-V, which is the main method. ωB97M(2) is a double hybrid. Its second-order term can fail badly for a partly filled d shell, above all in the first row.", "CCSD(T)": "On restricted Hartree–Fock orbitals, in x2c-TZVPPall, plus MP2's change on going to x2c-QZVPPall with added diffuse functions. Hf to Hg instead have cc-pwCVTZ-PP and cc-pwCVQZ-PP, with core potentials. The valence is correlated, with any shells just under it, and the rest is frozen. It isn't extrapolated to a complete basis.", "thermal_terms": "An ideal gas at 1 bar, of rigid rotors with PBE0-D3(BJ)'s unscaled harmonic vibrations. The entropy of modes under about 100 cm⁻¹ is damped by Grimme's formula. Only one conformer counts, so entropies and free energies of floppy molecules are rough. All the methods share these terms, and the spin–orbit shift.", "charges_and_bond_orders": "Intrinsic charges and spin populations come from the DFT code's own form of intrinsic atomic orbitals, and bond orders are Wiberg–Mayer indices in similar orbitals.", "spin_orbit_coupling": "Its shift is that of self-consistent two-component PBE0, in a triple-zeta basis with spin–orbit core potentials on heavy atoms. A light degenerate radical has its first-order lowering instead, and a free F, Cl or Br atom has its hydride's shift plus that lowering (an atom's from the DFT code's built-in PBE atom)."}, "check_against_measurements": "This reaction counts as unchecked, as the check had too few cases like it. On 30 measured transition metals' bond enthalpies (nearly all to F, Cl or methyl, and none of them to Zr or Hf), ωB97M-V is off by a mean of 18 kJ/mol (4.8%), and passes the marks that were set beforehand.", "check_of_the_search": "Of 139 random reactions that were searched again, with 2.5 times the effort and other random starts, 0 of 263 species and 2 of 32 saddles came out over 4 kJ/mol lower. The largest fall in a barrier was 41 kJ/mol (13%). The reaction enthalpies moved by a mean of 0.1 kJ/mol (0.04%). That leaves out 1 whose repeat hadn't ended.", "products_less_reactants": {"enthalpy_at_298_K_kJ_per_mol": {"ωB97M-V": 336.6, "PBE0-D3(BJ)": 327.4, "r²SCAN-D4": 332.6, "ωB97M(2)": 339.4, "CCSD(T)": 338.3}, "agreement": "The 5 values agree on its sign. They span 12 kJ/mol, or 4% of ωB97M-V's.", "its_parts_kJ_per_mol": {"ωB97M-V electronic energy": 353.7, "spin–orbit shift": -1.7, "PBE0-D3(BJ) zero-point energy": -21.1, "heating to 298 K": 5.7}, "PBE0-D3(BJ)_entropy_at_298_K_J_per_mol_K": 123, "ωB97M-V_Gibbs_energy_at_1_bar_kJ_per_mol": {"298 K": 300, "500 K": 274, "700 K": 248}, "D3(BJ)_dispersion's_part_of_PBE0's_value_kJ_per_mol": 1.7}, "the_broken_bond_in_PBE0-D3(BJ)": {"ligand": "H", "distances_Å": {"W–H": 1.724}, "bond_order": 0.79, "relaxed_force_constant_N_per_m": 232, "ligand's_intrinsic_charge_e": -0.27, "ligand's_Bader_charge_e": -0.39, "electronic_energy_to_part_the_unrelaxed_fragments_kJ_per_mol": 345, "their_relaxation_afterwards_kJ_per_mol": {"the rest": -1, "the ligand": 0}}, "ceilings_on_the_rate": {"method": "A rough ceiling, as no path was searched: the equilibrium constant, times the rate at which the two products would rejoin if every collision of hard spheres 5 Å across did so, and at most kT/h. A barrier to rejoining, a change of spin or the need to line up makes the real rate lower, perhaps by powers of ten. It's the forward rate alone, in the high-pressure limit, so a small molecule at a reactor's pressure can be far slower, and a surface far faster. The rates aren't checked against measurements, and an error of 10 kJ/mol changes one 8-fold at 300 °C. The methods share their entropies, whose error can be tenfold too, and isn't in the spread.", "200 °C": {"log10_of_the_rate_per_s": {"ωB97M-V": -20.1, "PBE0-D3(BJ)": -19.1, "r²SCAN-D4": -19.6, "ωB97M(2)": -20.4, "CCSD(T)": -20.3}, "spread_across_methods_in_powers_of_ten": 1.3, "in_ωB97M-V": {"set_by": "the products' parting", "ΔH_kJ_per_mol": 339, "log10_of_the_prefactor_of_exp(−ΔH/RT)_per_s": 17.3}}, "300 °C": {"log10_of_the_rate_per_s": {"ωB97M-V": -13.6, "PBE0-D3(BJ)": -12.7, "r²SCAN-D4": -13.2, "ωB97M(2)": -13.8, "CCSD(T)": -13.7}, "spread_across_methods_in_powers_of_ten": 1.1, "in_ωB97M-V": {"set_by": "the products' parting", "ΔH_kJ_per_mol": 339, "log10_of_the_prefactor_of_exp(−ΔH/RT)_per_s": 17.4}}, "400 °C": {"log10_of_the_rate_per_s": {"ωB97M-V": -9.0, "PBE0-D3(BJ)": -8.3, "r²SCAN-D4": -8.7, "ωB97M(2)": -9.2, "CCSD(T)": -9.1}, "spread_across_methods_in_powers_of_ten": 0.9, "in_ωB97M-V": {"set_by": "the products' parting", "ΔH_kJ_per_mol": 340, "log10_of_the_prefactor_of_exp(−ΔH/RT)_per_s": 17.4}}}, "species": [{"species": "WO2H2", "name": "dihydridodioxotungsten", "formula": "H2O2W", "spin": "singlet", "starts_relaxed": {"by the learned potential": 16, "by DFT, until clearly higher": 3}, "in_PBE0-D3(BJ)": {"bonds_to_the_centre": [{"ligand": "O", "count": 2, "distances_Å": {"W–O": 1.684}, "bond_order": 1.92, "relaxed_force_constant_N_per_m": 948, "ligand's_intrinsic_charge_e": -0.53}, {"ligand": "H", "count": 2, "distances_Å": {"W–H": 1.724}, "bond_order": 0.79, "relaxed_force_constant_N_per_m": 232, "ligand's_intrinsic_charge_e": -0.27}], "angles_degrees": {"H–W–H": [120], "H–W–O": [107], "O–W–O": [109]}, "centre's_charge_e": {"intrinsic": 1.58, "Bader": 2.5}, "dipole_moment_D": 2.73, "highest_filled_level_eV": -9.59, "orbital_gap_eV": 6.13, "zero_point_energy_kJ_per_mol": 54.3, "entropy_at_298_K_J_per_mol_K": 282, "strongest_harmonic_infrared_bands_[cm⁻¹,km/mol]": [[790, 40], [1041, 198], [1088, 66], [1996, 137], [2010, 87]], "atoms_Å": "W 0.000 0.000 0.000; O 1.227 -0.918 -0.696; O 0.528 1.592 0.146; H -0.234 -0.601 1.599; H -1.316 0.004 -1.113"}}, {"species": "WO2H", "name": "hydridodioxotungsten", "formula": "HO2W", "spin": "doublet", "⟨S²⟩_in_ωB97M-V": 0.754, "starts_relaxed": {"by the learned potential": 16, "by DFT, until clearly higher": 5}, "in_PBE0-D3(BJ)": {"bonds_to_the_centre": [{"ligand": "O", "count": 2, "distances_Å": {"W–O": 1.688}, "bond_order": 1.94, "relaxed_force_constant_N_per_m": 916, "ligand's_intrinsic_charge_e": -0.56}, {"ligand": "H", "count": 1, "distances_Å": {"W–H": 1.726}, "bond_order": 0.79, "relaxed_force_constant_N_per_m": 226, "ligand's_intrinsic_charge_e": -0.28}], "angles_degrees": {"H–W–O": [109], "O–W–O": [110]}, "centre's_charge_e": {"intrinsic": 1.4, "Bader": 2.16}, "centre's_intrinsic_spin_population": 1.0, "dipole_moment_D": 3.43, "highest_filled_level_eV": -7.19, "orbital_gap_eV": 3.72, "zero_point_energy_kJ_per_mol": 33.2, "entropy_at_298_K_J_per_mol_K": 290, "strongest_harmonic_infrared_bands_[cm⁻¹,km/mol]": [[336, 5], [478, 18], [1019, 207], [1072, 62], [1986, 109]], "atoms_Å": "W 0.000 0.000 0.000; O 1.669 -0.121 -0.223; O -0.654 1.122 -1.079; H -0.722 -1.542 -0.281"}}, {"species": "H", "name": "hydrogen atom", "formula": "H", "smiles": "[H]", "spin": "doublet", "⟨S²⟩_in_ωB97M-V": 0.75}], "run_times": ["search over shapes, conformers and spins, with the learned potential OrbMol-v2, 2 runs (4 to 5 atoms): 13 to 14 s each on 4 vCPUs (AMD EPYC).", "PBE0-D3(BJ) relaxations and vibrations, in the DFT code, 3 runs (1 to 5 atoms): 4 to 504 s each on 4 vCPUs (AMD EPYC, Intel Xeon).", "single points in four functionals, with PBE0's charges and bond orders, in the DFT code, 3 runs (1 to 5 atoms): 7 to 94 s each on 4 vCPUs (AMD EPYC, Intel Xeon).", "PBE0 single points without and with spin–orbit coupling, in the DFT code, 3 runs (1 to 5 atoms): 3 to 25 s each on 4 vCPUs (AMD EPYC).", "CCSD(T) in a triple-zeta basis, and MP2 in a quadruple-zeta one, in the DFT code, 2 runs (4 to 5 atoms): 27 to 84 s each on 8 vCPUs (AMD EPYC).", "CCSD(T) in a triple-zeta basis, and MP2 in a quadruple-zeta one, in the DFT code (1 atoms): 2 s on 4 vCPUs (AMD EPYC).", "PBE0-D3(BJ) single points of the two unrelaxed fragments, in the DFT code (4 atoms): 13 s on 4 vCPUs (AMD EPYC)."]}